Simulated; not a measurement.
{"formula": "CaY2ZrO6", "space_group": "R3", "property": "elastic stiffness", "method": {"name": "r²SCAN, from the stresses under strains of about 1% with the atoms relaxed, at 0 K", "program": "dft", "known_error": "In our tests of r²SCAN on semiconductors and insulators without moments, the bulk modulus was typically 6% from the measured one (167 crystals), and the shear modulus 4%, mostly too high (57)."}, "notes": ["The constants are the independent ones, in Voigt's notation, with x along a and y in the plane of a and b.", "The first three moduli are a polycrystal's, as Hill's means of Reuss's and Voigt's bounds, and they give the sound speeds and the Debye temperature. The hydrostatic bulk modulus is a single crystal's, in the limit of zero pressure. The minimum conductivity is Cahill's estimate of what vibrations alone would carry in the same solid fully disordered, at high temperature, and isn't the crystal's.", "An elastically stable crystal can still have unstable vibrations.", "The remaining notes are on the crystal's structure and ground state.", "The gap in r²SCAN is typically 20 to 30% too narrow, by our tests."], "values": {"bulk_modulus_GPa": 141, "shear_modulus_GPa": 64.9, "young_modulus_GPa": 169, "poisson_ratio": 0.3, "elastically_stable": true, "elastic_constants_GPa": {"C11": 263, "C12": 130, "C13": 85.3, "C33": 179, "C44": 64.6, "C14": 8.7, "C15": 6.7}, "density_g_per_cm3": 4.79, "hydrostatic_bulk_modulus_GPa": 136, "bulk_modulus_bounds_GPa": [136, 145], "shear_modulus_bounds_GPa": [63.8, 66.1], "universal_anisotropy_index": 0.25, "bulk_over_shear_modulus": 2.17, "young_moduli_along_x_y_z_GPa": [183, 183, 142], "linear_compressibilities_along_x_y_z_per_TPa": [1.68, 1.68, 3.99], "longitudinal_sound_speed_km_per_s": 6.89, "transverse_sound_speed_km_per_s": 3.68, "mean_sound_speed_km_per_s": 4.11, "debye_temperature_K": 508, "minimum_lattice_thermal_conductivity_W_per_m_K": 1.4}, "structure": {"cell": {"a": 5.707, "c": 14.949}, "sites": [["Ca", "3a", 0, 0, 0], ["Y", "3a", 0, 0, 0.2188], ["Y", "3a", 0, 0, 0.7207], ["Zr", "3a", 0, 0, 0.5086], ["O", "9b", 0.01, 0.3697, 0.7807], ["O", "9b", 0.0586, 0.6748, 0.2741]], "relaxed_in": "r²SCAN", "starting_structure": "a calculated one from the Alexandria database"}, "ground_state": {"method": "r²SCAN", "program": "dft", "energy_above_hull_meV_per_atom": 43, "magnetic_order": "none"}, "run_times": {"this_property": ["r²SCAN relaxation in a fixed cell for the elastic constants, 4 runs (10 atoms, 5×5×5 k-mesh, 5 steps): 15 to 16 s each on 16 vCPUs (AMD EPYC), summing to 61 s."]}}